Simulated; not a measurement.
{"formula": "Zn(NH3)CO3", "space_group": "Pna2_1", "property": "band gap", "method": {"name": "HSE06, without phonons or spin–orbit coupling, but for the values that name the coupling", "program": "dft"}, "caution": "The crystal's structure or ground state is in some doubt; see the notes after the results.", "structure": {"cell": {"a": 9.197, "b": 7.543, "c": 5.256}, "sites": [["Zn", "4a", 0.1425, 0.1826, 0], ["C", "4a", 0.122, 0.8617, 0.2579], ["O", "4a", -0.0148, 0.8935, 0.2242], ["O", "4a", 0.1606, 0.7189, 0.3733], ["O", "4a", 0.2181, 0.9688, 0.1746], ["N", "4a", 0.0606, 0.3456, 0.2606], ["H", "4a", 0.0447, 0.6303, 0.7114], ["H", "4a", 0.0611, 0.2818, 0.4321], ["H", "4a", 0.1099, 0.4656, 0.2863]], "relaxed_in": "r²SCAN+rVV10", "starting_structure": "a calculated one from the Materials Project"}, "values": {"band_gap_eV": 5.8, "gap_type": "direct", "valence_top_at": "Γ", "conduction_bottom_at": "Γ", "least_direct_gap_eV": 5.8, "band_gap_with_spin_orbit_eV": 5.8}, "ground_state": {"method": "r²SCAN+rVV10", "program": "dft", "energy_above_hull_meV_per_atom": 3, "band_gap_eV": 4.32, "magnetic_order": "none"}, "notes_on_the_results": {"notes": ["Spin–orbit coupling doesn't change the gap in r²SCAN on this structure, and so is taken not to change HSE06's.", "The remaining notes are on the crystal's structure and ground state.", "The crystal's relaxation moved far from the starting structure."], "on_the_method": {"known_error": "In our tests on crystals other than halides to which it gave 4 to 6 eV, HSE06 missed 14 measured band gaps by 0.4 eV on average, nearly always too narrow, and 28 edges of absorption by as much, either way."}}, "run_times": {"this_property": ["HSE06 single point with band energies (36 atoms, 18 k-points, bands at 6 k-points): 36 s on 16 vCPUs (AMD EPYC).", "r²SCAN single point (36 atoms, 45 k-points): 21 s on 4 vCPUs (AMD EPYC).", "r²SCAN single point (36 atoms, 120 k-points): 18 s on 16 vCPUs (AMD EPYC).", "r²SCAN single point with band energies (36 atoms, 45 k-points, bands at 54 k-points): 16 s on 16 vCPUs (AMD EPYC).", "r²SCAN single point with band energies (36 atoms, 45 k-points, bands at 4 k-points): 20 s on 4 vCPUs (AMD EPYC).", "r²SCAN+SOC single point with band energies (36 atoms, 45 k-points, with a search for the band edges over many further k-points): 79 s on 16 vCPUs (AMD EPYC).", "Together these used 42 vCPU-minutes.", "Of these, the runs added for a study of the band edges with spin–orbit coupling (methods run: r²SCAN, r²SCAN+SOC) used 33 vCPU-minutes.", "A calculation may also rest on runs that weren't added for it."]}}